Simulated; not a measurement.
{"formula": "KHgPdCl6", "space_group": "C2", "property": "relaxed structure and formation energy", "method": {"name": "r²SCAN+rVV10", "program": "dft"}, "notes": ["A learned potential took the relaxation's first steps, and DFT finished it. No distortion of lower symmetry was looked for, except any that an order of spins or orbitals brings, so the crystal may be unstable against one.", "The values with spin–orbit coupling rest on a further run, with no atom moved and the spins started along c. All the others leave it out.", "The hull is built from a list of measured and predicted phases of these elements, in the same method. Most of those were relaxed by a learned potential and then loosely by DFT, which in a few left the potential's cell as it was.", "In our tests the cohesive energies of 22 transition metals missed by 0.4 eV per atom on average, and a compound carries its elements' errors in proportion.", "A label such as Cl1 counts that element's sites, in the structure's order.", "Our list of phases has no other structure of this formula, so none was compared.", "Its gap is called direct or indirect in the zone of the magnetic cell, which is twice as large as the crystal's primitive cell and folds its bands.", "Without a U, the gap in r²SCAN+rVV10 of a compound with moments on an open d shell can be several times too narrow.", "r²SCAN+rVV10 can choose the wrong magnetic order, or give one to a crystal that really has none."], "caution": "Some of these results are doubtful; see the notes after them.", "structure": {"cell": {"a": 6.925, "b": 10.937, "c": 6.618, "beta": 93.74}, "sites": [["K", "2a", 0, 0, 0], ["Hg", "2b", 0, 0.6843, 0.5], ["Pd", "2b", 0, 0.3313, 0.5], ["Cl", "4c", 0.138, 0.4848, 0.7067], ["Cl", "4c", 0.163, 0.1847, 0.7042], ["Cl", "4c", 0.2151, 0.8197, 0.7349]], "relaxed_in": "r²SCAN+rVV10", "before_relaxation": {"source": "a calculated one from the Alexandria database", "space_group": "C2", "cell": {"a": 7.053, "b": 11.258, "c": 6.853, "beta": 93.16}, "sites": [["K", "2a", 0, 0, 0], ["Hg", "2b", 0, 0.6812, 0.5], ["Pd", "2b", 0, 0.3331, 0.5], ["Cl", "4c", 0.1321, 0.4845, 0.7022], ["Cl", "4c", 0.1578, 0.1895, 0.7001], ["Cl", "4c", 0.2091, 0.8197, 0.7241]]}}, "values": {"formation_energy_eV_per_atom": -1.06, "energy_above_hull_meV_per_atom": 73, "cohesive_energy_eV_per_atom": 2.61, "band_gap_eV": 0.98, "gap_is_direct": false, "least_direct_gap_eV": 1.03, "density_g_per_cm3": 3.71, "volume_Å3_per_atom": 27.79, "magnetic_order": "antiferromagnetic", "kind_of_order_is_decided_in_this_method": false, "net_moment_μB_per_formula_unit": 0.0, "formation_energy_with_spin_orbit_eV_per_atom": -1.057, "band_gap_with_spin_orbit_eV": 0.97, "dimensions_of_bonding": 3, "is_polar": true, "nearest_neighbours_Å": {"Pd–Cl": 2.33, "Hg–Cl": 2.55, "K–Cl": 3.07}, "neighbours": {"K": "6 Cl (2 at 3.07, 2 at 3.08 and 2 at 3.09 Å) [KCl₆ octahedron, angles 81 to 101°]", "Hg": "6 Cl (2 at 2.55, 2 at 2.72 and 2 at 2.77 Å) [HgCl₆ octahedron, angles 73 to 109°]", "Pd": "6 Cl (2 at 2.33, 2 at 2.34 and 2 at 2.59 Å)", "Cl1": "1 Pd at 2.33 Å, 1 Hg at 2.72 Å (Pd–Cl–Hg 100°) and 1 K at 3.07 Å", "Cl2": "1 Pd at 2.34 Å, 1 Hg at 2.77 Å and 1 K at 3.08 Å", "Cl3": "1 Hg at 2.55 Å, 1 Pd at 2.59 Å (Hg–Cl–Pd 96°) and 1 K at 3.09 Å"}, "shortest_distances_of_other_pairs_Å": {"Hg–Pd": 3.82}, "lowest_mixture_of_other_formulas": [{"formula": "K2PdCl6", "space_group": "Fm-3m", "share_of_atoms": 0.5, "formation_energy_eV_per_atom": -1.465, "structure_is_from": "the Materials Project"}, {"formula": "HgCl2", "space_group": "Pnma", "share_of_atoms": 0.333, "formation_energy_eV_per_atom": -0.845, "structure_is_from": "the Materials Project"}, {"formula": "PdCl2", "space_group": "P2_1/c", "share_of_atoms": 0.167, "formation_energy_eV_per_atom": -0.712, "structure_is_from": "the Materials Project"}], "energy_above_that_mixture_meV_per_atom": 73}, "notes_on_the_results": {"notes": ["Through its 6 Cl, Hg shares edges with 3 Pd. Through its 6 Cl, Pd shares edges with 3 Hg. That count leaves out K.", "The formation energy is relative to bcc K, solid Hg, fcc Pd (ferromagnetic in r²SCAN+rVV10, unlike the real metal; the moments lower that metal by about 10 meV per Pd atom) and Cl₂ molecules.", "The magnetic order is undecided, since the lowest states are too close to rank with confidence."], "on_the_method": {"known_error": "On compounds with a large volume per atom in our tests, it missed measured formation enthalpies by 0.06 eV per atom and volumes by 1.7% on average. Its competing phases and elements may have used any of our builds. Put on one zero, their energies agreed within 0.13 meV per atom in nine of ten, but about one magnetic run in fifty ended in another state."}}, "run_times": {"relaxation_and_ground_state": ["The learned potential PET-MAD, first guess at the structure, which DFT may not use (9 atoms): 15 s on 4 vCPUs (AMD EPYC).", "r²SCAN+rVV10 single point, 4 runs (9 atoms): from 11 s (60 k-points, light settings) to 32 s (4×4×4 k-mesh, spin-polarised, light settings) on 4 vCPUs (Intel Xeon), summing to 89 s.", "r²SCAN+rVV10 single point, 9 runs (spin-polarised): from 8 s (18 atoms, 32 k-points, light settings) to 2.3 min (18 atoms, 90 k-points) on 16 vCPUs, summing to 4.3 min.", "r²SCAN+rVV10 relaxation (9 atoms, 72 k-points, spin-polarised, 7 steps): 28 s on 16 vCPUs (Intel Xeon).", "r²SCAN+rVV10 single point with band energies, 3 runs (18 atoms, spin-polarised): from 34 s (32 k-points, bands at 15 k-points) to 7.2 min (90 k-points, bands at 155 k-points) on 16 vCPUs (Intel Xeon), summing to 9.1 min.", "r²SCAN+rVV10+SOC single point with band energies (18 atoms, 32 k-points, bands at 15 k-points): 64 s on 16 vCPUs (Intel Xeon).", "Together these used 4.1 vCPU-hours."]}}